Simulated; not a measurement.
{"property": "hyperfine couplings of a paramagnetic defect, as ESR and ENDOR would see them", "host": "hexagonal La₂O₃", "formula": "La2O3", "defect": "Y on a site of La next to an interstitial O", "symbol": "Y_La–O_i", "charge": -1, "spin_S": "1/2", "method": "Every coupling is calculated by DFT, and not measured, in the plane-wave PAW program VASP 6.6.1 (a patched build), with the tensors as in Szász, Hornos, Marsman and Gali (Phys. Rev. B 88, 075202). Each is under its method's name: the screened hybrid HSE06; DD-PBE0, an unscreened hybrid with a share of 1/ε∞ = 0.225 of exact exchange (with ε∞ from r²SCAN in our DFT code); the meta-GGA r²SCAN; or the GGA PBEsol. With less exact exchange a trapped carrier tends to spread further. The cell has 120 sites, on r²SCAN's lattice from our DFT code, with the Γ point alone, a cutoff of 400 eV and the PAW files La_GW, O and Y_sv. The starting structure and the spin came from an earlier search over sites, shapes and spins, in r²SCAN and HSE06 in our DFT code. HSE06 relaxed it at that spin, aiming at forces under 0.05 eV/Å. Each method was then made self-consistent at that one structure and spin, from HSE06's orbitals. The contact term includes VASP's perturbative term for the core's polarisation at O, which VASP finds with a GGA's potential in every method. It leaves out the frozen core's polarisation at La and Y. No quadrupole coupling is given for La, as the field gradient there depends too much on the PAW file or on spin–orbit coupling. The calculation is scalar-relativistic, with no spin–orbit coupling, and so has no g shift and no orbital term. It has no vibrations either. Nuclear spins, moments and abundances are from EasySpin's table, after Stone (IAEA INDC(NDS)-0658 and 0650).", "lab_check": "For nuclei other than transition-metal guests' own, the method passed its check against 73 measured couplings of 45 centres: HSE06's median error in a coupling's size was 7%, with 65 within 30%. DD-PBE0's was 7%, r²SCAN's 10% and PBEsol's 19%. HSE06's median error in 16 measured quadrupole couplings' sizes was 8%, and 58 of 71 centres had the point group of their source's model. Signs weren't checked, and many of the measured values were read from abstracts or from others' tables. Another 8 measured centres have no finished calculation.", "known_error": "In tests in HSE06 on a few centres, the largest coupling of the atom with the most spin changed by up to 7% in a cell twice as large (5 centres, in SiC, AlN, Si₃N₄ and HfO₂), by up to 3% with a higher cutoff and finer grids (9 centres), and by under 1% when relaxed further (10). In the first two of those tests, weaker couplings changed by up to 11% and 6%. All of those were at the Γ point. For five more centres in smaller cells of InGaZnO₄, In₂O₃ and ZnO, three of them at a mean-value point, the higher cutoff and finer grids changed none by over 4%. In narrower gaps the spin reaches further, and the errors are larger: for Se⁺ in Si, in PBEsol, 512 sites on a mesh changed the nearest Si's coupling by about 20%, and a weaker one by over a factor of two. Each PAW file was tested on a few small radicals or free ions, against all-electron X2C in PySCF in the same functional, with the coupling's operator by our own code. Each isotope below has VASP's error in a for the worst test with s-like spin, and for the worst with pure p or d spin, whose a comes from polarisation alone, where there was such a test. Those errors are percentages of the all-electron HSE06 value, and a positive one lies on the side away from zero. With p or d spin, much of r²SCAN's and PBEsol's difference from HSE06 in a is this error in the core's treatment, so b and the atoms' spins compare the functionals more fairly. The field gradients weren't tested in that way. Quadrupole couplings of B, Zn, Ga, Ge and In may be somewhat off. Searching 61 defects again, with three times the random moves, found a lower state at 7 of their 183 stable charges (4%).", "definitions": "Couplings are for H = S·A·I, with the state's whole spin S, and include the sign of the isotope's magnetic moment. The isotropic part a is the contact term. The axial part b is half of the dipolar principal value of largest size, so an axial tensor has a + 2b along its axis and a − b across it. At g = 2, 28.0 MHz splits a line by 1 mT. Vzz is the electric field gradient's principal value of largest size, and η is |Vxx − Vyy|/|Vzz|. In the methods other than HSE06, b and Vzz are from the principal values whose axes lie nearest to HSE06's. An atom's spin is the net spin, in electrons, of all the space that is nearer to it than to any other atom, so a vacancy's is shared among its neighbours. The parts by angular momentum are those within its PAW sphere, which misses much of a diffuse orbital and can take in some of a neighbour's. Places are in Å from the defect's middle. They and the axes are in the Cartesian frame of the primitive cell below. A small v is a vacancy.", "notes": ["In the search this charge was never the lowest, at any Fermi level in the gap, so it would be seen only out of equilibrium, as after light or irradiation."], "structure_in_HSE06": {"in_words": "One O lies between the sites, with 2 O at 2.09 to 2.51 Å, 1 Y at 2.17 Å and 2 La at 2.39 Å. One Y lies on a 7-fold site of La, with 7 O at 2.17 to 3.03 Å. Those two atoms are 2.17 Å apart.", "atoms_as_element_x_y_z_spin": ["O 0.00 -0.52 -0.95 0.54", "Y 0.00 0.52 0.95 0.00", "O 0.00 -2.58 -0.66 0.42", "O 0.00 2.67 1.38 0.00", "O 1.87 -0.62 1.40 0.00", "O -1.87 -0.62 1.40 0.00", "O 0.00 0.49 3.24 0.00", "La 1.93 -0.65 -2.36 -0.01", "La -1.93 -0.65 -2.36 -0.01", "O 0.00 0.57 -3.22 0.02", "O 2.10 1.76 -0.82 0.01", "O -2.11 1.76 -0.82 0.01", "La 0.00 2.73 -2.35 0.00", "La -1.94 -2.94 0.75 0.00", "La 1.94 -2.95 0.76 0.00", "La 0.00 2.77 3.84 0.00", "La 1.97 -0.66 3.83 0.00", "La -1.97 -0.66 3.83 0.00", "O -1.95 -2.94 -3.02 0.00", "O 1.95 -2.94 -3.02 0.00"]}, "spin_on_all_atoms_by_element": {"HSE06": {"La": -0.02, "O": 1.01, "Y": 0.0}, "DD-PBE0": {"La": -0.01, "O": 1.01, "Y": 0.0}, "r²SCAN": {"La": -0.01, "O": 1.01, "Y": 0.0}, "PBEsol": {"La": 0.0, "O": 0.99, "Y": 0.0}}, "isotopes": {"¹⁷O": {"I": "5/2", "γ/2π_MHz/T": -5.774, "Q_barn": -0.0256, "natural_abundance_percent": 0.038, "tests_on_radicals": {"with s-like spin": {"all_electron_a_in_HSE06_MHz": -275, "VASP's_error_percent": {"HSE06": 3, "r²SCAN": 15, "PBEsol": 6}}, "with pure p spin": {"all_electron_a_in_HSE06_MHz": -58.8, "VASP's_error_percent": {"HSE06": 5, "r²SCAN": 69, "PBEsol": 19}}, "VASP's_error_in_b_in_HSE06_percent": 2}}, "⁸⁹Y": {"I": "1/2", "γ/2π_MHz/T": -2.095, "natural_abundance_percent": 100.0, "tests_on_radicals": {"with pure d spin": "none", "with s-like spin": {"all_electron_a_in_HSE06_MHz": -782, "VASP's_error_percent": {"HSE06": 3, "r²SCAN": 4, "PBEsol": 3}}, "VASP's_error_in_b_in_HSE06_percent": 8}}, "¹³⁹La": {"I": "7/2", "γ/2π_MHz/T": 6.061, "Q_barn": 0.2, "natural_abundance_percent": 99.91, "tests_on_radicals": {"with pure d spin": "none", "with s-like spin": {"all_electron_a_in_HSE06_MHz": 2920, "VASP's_error_percent": {"HSE06": -8, "r²SCAN": -11, "PBEsol": -17}}, "VASP's_error_in_b_in_HSE06_percent": -2}}}, "about_the_shells": "No symmetry was imposed on the runs. The approximate point group has those of the crystal's operations that keep the nearby atoms within 0.07 Å (0.2 Å in a flexible network, if its bonds match), and the main spins and their couplings within 15%, in HSE06 or on a mesh if one was run. Spins and tensors are averaged over it, since the supercell and its k-point often have less symmetry than the defect. Where they split like nuclei by more than that, the group found is too low. A shell is the nuclei of one element that lie about as far from the defect's middle and whose principal values match within about 5% of the largest, by symmetry or by chance. Its values are their mean, and its place, neighbours and axis are those of one of them. Only the defect's own atoms, those with the most spin and the most strongly coupled are given, and none that lies nearly as close to the defect's image in the next cell. The values are for one frozen structure, whose spin can be gathered on fewer atoms than ESR finds. A real centre that hops or tunnels between like distortions shows their average, and one on another of the host's sites may differ.", "approximate_point_group": "Cs", "shells": [{"nucleus": "¹⁷O", "count": 1, "role": "the defect's own and the one with the most spin in HSE06", "place_Å": "0.00 -0.52 -0.95", "neighbours": "1 O at 2.09 Å, 1 Y at 2.17 Å and 2 La at 2.39 Å", "spin_on_each_atom": {"HSE06": 0.54, "DD-PBE0": 0.536, "r²SCAN": 0.522, "PBEsol": 0.487}, "spin_in_its_sphere_in_HSE06": {"s": 0.015, "p": 0.456}, "isotropic_a_MHz": {"HSE06": -92.0, "DD-PBE0": -88.7, "r²SCAN": -116, "PBEsol": -67.0}, "core's_part_of_a_in_HSE06_MHz": 73.7, "axial_b_MHz": {"HSE06": -85.5, "DD-PBE0": -84.8, "r²SCAN": -82.5, "PBEsol": -74.4}, "principal_values_in_HSE06_MHz": [-263, -6.78, -6.24], "axis_of_b_in_HSE06": "0.00 0.97 -0.26", "quadrupole_coupling_eQVzz/h_MHz": {"HSE06": -8.85, "DD-PBE0": -8.8, "r²SCAN": -8.43, "PBEsol": -7.67}, "η_in_HSE06": 0.09}, {"nucleus": "⁸⁹Y", "count": 1, "role": "the defect's own", "place_Å": "0.00 0.52 0.95", "from_the_nearest_atom_with_the_most_spin_Å": 2.17, "neighbours": "7 O at 2.17 to 3.03 Å", "spin_on_each_atom": {"HSE06": 0.0, "DD-PBE0": 0.0, "r²SCAN": 0.0, "PBEsol": 0.002}, "spin_in_its_sphere_in_HSE06": {"s": -0.001, "p": 0.001, "d": -0.002, "f": 0.002}, "isotropic_a_MHz": {"HSE06": 1.84, "DD-PBE0": 1.74, "r²SCAN": 1.45, "PBEsol": 1.34}, "axial_b_MHz": {"HSE06": -0.87, "DD-PBE0": -0.88, "r²SCAN": -0.91, "PBEsol": -0.85}, "principal_values_in_HSE06_MHz": [2.79, 2.64, 0.1], "axis_of_b_in_HSE06": "0.00 -0.38 0.92"}, {"nucleus": "¹⁷O", "count": 1, "place_Å": "0.00 -2.58 -0.66", "from_the_nearest_atom_with_the_most_spin_Å": 2.09, "neighbours": "1 O at 2.09 Å and 5 La at 2.35 to 3.22 Å", "spin_on_each_atom": {"HSE06": 0.421, "DD-PBE0": 0.42, "r²SCAN": 0.414, "PBEsol": 0.403}, "spin_in_its_sphere_in_HSE06": {"s": 0.016, "p": 0.358}, "isotropic_a_MHz": {"HSE06": -111, "DD-PBE0": -108, "r²SCAN": -125, "PBEsol": -86.4}, "core's_part_of_a_in_HSE06_MHz": 57.7, "axial_b_MHz": {"HSE06": -66.5, "DD-PBE0": -66.3, "r²SCAN": -64.9, "PBEsol": -60.5}, "principal_values_in_HSE06_MHz": [-244, -44.6, -44.5], "axis_of_b_in_HSE06": "0.00 0.99 -0.15", "quadrupole_coupling_eQVzz/h_MHz": {"HSE06": -6.59, "DD-PBE0": -6.59, "r²SCAN": -6.37, "PBEsol": -6.1}, "η_in_HSE06": 0.16}, {"nucleus": "¹³⁹La", "count": 1, "place_Å": "0.00 -4.19 -2.37", "from_the_nearest_atom_with_the_most_spin_Å": 3.93, "neighbours": "7 O at 2.35 to 2.73 Å", "spin_on_each_atom": {"HSE06": 0.008, "DD-PBE0": 0.009, "r²SCAN": 0.009, "PBEsol": 0.013}, "spin_in_its_sphere_in_HSE06": {"s": 0.001, "p": 0.004, "d": 0.002, "f": 0.001}, "isotropic_a_MHz": {"HSE06": 23.1, "DD-PBE0": 23.3, "r²SCAN": 29.6, "PBEsol": 23.3}, "axial_b_MHz": {"HSE06": 10.5, "DD-PBE0": 10.6, "r²SCAN": 11.4, "PBEsol": 12.2}, "principal_values_in_HSE06_MHz": [44.1, 12.8, 12.3], "axis_of_b_in_HSE06": "0.00 0.37 0.93"}, {"nucleus": "¹³⁹La", "count": 2, "place_Å": "1.93 -0.65 -2.36", "from_the_nearest_atom_with_the_most_spin_Å": 2.39, "neighbours": "8 O at 2.37 to 3.21 Å", "spin_on_each_atom": {"HSE06": -0.009, "DD-PBE0": -0.008, "r²SCAN": -0.009, "PBEsol": -0.007}, "spin_in_its_sphere_in_HSE06": {"p": -0.001, "d": -0.004, "f": -0.002}, "isotropic_a_MHz": {"HSE06": -17.6, "DD-PBE0": -17.0, "r²SCAN": -18.1, "PBEsol": -14.3}, "axial_b_MHz": {"HSE06": -1.19, "DD-PBE0": -1.16, "r²SCAN": -1.18, "PBEsol": -0.74}, "principal_values_in_HSE06_MHz": [-20.0, -16.9, -16.0], "axis_of_b_in_HSE06": "0.63 0.58 -0.53"}, {"nucleus": "¹⁷O", "count": 1, "place_Å": "0.00 0.57 -3.22", "from_the_nearest_atom_with_the_most_spin_Å": 2.51, "neighbours": "4 La at 2.28 to 2.44 Å and 1 O at 2.51 Å", "spin_on_each_atom": {"HSE06": 0.022, "DD-PBE0": 0.023, "r²SCAN": 0.028, "PBEsol": 0.036}, "spin_in_its_sphere_in_HSE06": {"s": 0.001, "p": 0.021}, "isotropic_a_MHz": {"HSE06": -6.16, "DD-PBE0": -6.04, "r²SCAN": -7.84, "PBEsol": -5.57}, "core's_part_of_a_in_HSE06_MHz": 3.51, "axial_b_MHz": {"HSE06": -4.29, "DD-PBE0": -4.37, "r²SCAN": -5.22, "PBEsol": -5.99}, "principal_values_in_HSE06_MHz": [-14.7, -1.92, -1.82], "axis_of_b_in_HSE06": "0.00 -0.16 0.99", "quadrupole_coupling_eQVzz/h_MHz": {"HSE06": 1.09, "DD-PBE0": 1.08, "r²SCAN": 0.99, "PBEsol": 0.77}, "η_in_HSE06": 0.66}, {"nucleus": "¹³⁹La", "count": 1, "place_Å": "0.00 0.48 -5.50", "from_the_nearest_atom_with_the_most_spin_Å": 4.65, "neighbours": "7 O at 2.28 to 2.77 Å", "spin_on_each_atom": {"HSE06": 0.001, "DD-PBE0": 0.002, "r²SCAN": 0.002, "PBEsol": 0.003}, "spin_in_its_sphere_in_HSE06": {"p": 0.001, "d": 0.001}, "isotropic_a_MHz": {"HSE06": 11.7, "DD-PBE0": 12.2, "r²SCAN": 17.0, "PBEsol": 20.1}, "axial_b_MHz": {"HSE06": 1.39, "DD-PBE0": 1.43, "r²SCAN": 1.72, "PBEsol": 2.4}, "principal_values_in_HSE06_MHz": [14.5, 10.3, 10.3], "axis_of_b_in_HSE06": "0.00 0.05 1.00"}, {"nucleus": "¹³⁹La", "count": 2, "place_Å": "1.94 -2.95 0.76", "from_the_nearest_atom_with_the_most_spin_Å": 3.55, "neighbours": "7 O at 2.38 to 2.84 Å", "spin_on_each_atom": {"HSE06": -0.003, "DD-PBE0": -0.003, "r²SCAN": -0.003, "PBEsol": -0.001}, "spin_in_its_sphere_in_HSE06": {"d": -0.002, "f": -0.001}, "isotropic_a_MHz": {"HSE06": -11.4, "DD-PBE0": -11.1, "r²SCAN": -12.6, "PBEsol": -11.4}, "axial_b_MHz": {"HSE06": 1.25, "DD-PBE0": 1.26, "r²SCAN": 1.3, "PBEsol": 1.16}, "principal_values_in_HSE06_MHz": [-13.3, -12.0, -8.93], "axis_of_b_in_HSE06": "0.56 0.57 0.60"}], "agreement_between_methods": {"about": "Each is against HSE06. The overlap is 1 − Σ|s − s′|/Σ(|s| + |s′|) over all atoms, and is 1 where their spins are the same. The counts and the mean are over the shells above that have a principal value of 5 MHz or more in HSE06, and the mean is of the changes' sizes, in the principal value whose axis lies nearest to that of HSE06's largest. DD-PBE0 has nearly HSE06's share of exact exchange in this host, so their agreement is little test.", "DD-PBE0": {"overlap_of_the_atoms'_spins": 1.0, "shells_with_the_same_sign_of_a": "7 of 7", "same_strongest_shell": true, "mean_change_in_the_largest_principal_value_percent": 2}, "r²SCAN": {"overlap_of_the_atoms'_spins": 0.98, "shells_with_the_same_sign_of_a": "7 of 7", "same_strongest_shell": true, "mean_change_in_the_largest_principal_value_percent": 15}, "PBEsol": {"overlap_of_the_atoms'_spins": 0.93, "shells_with_the_same_sign_of_a": "7 of 7", "same_strongest_shell": true, "mean_change_in_the_largest_principal_value_percent": 22}}, "host_crystal": {"space_group": "P-3m1", "primitive_cell_Å": ["3.9352 0.0000 0.0000", "-1.9676 3.4080 0.0000", "0.0000 0.0000 6.1270"], "supercell_matrix": [[2, 4, 0], [2, -2, 0], [-1, -2, -2]], "nearest_image_Å": 13.6}, "run_times": ["a rough start in PBEsol or PBEsol+U, an HSE06 relaxation, and the couplings in HSE06 and then in the three other methods, in VASP (121 atoms): 9,374 s on 16 vCPUs (AMD EPYC)."]}